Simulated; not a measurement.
{"formula": "Mg14NiCrO16", "space_group": "Pmmm", "property": "altermagnetism and spin splitting", "method": {"name": "r²SCAN+U (U = 2.4 eV on Ni and 1 eV on Cr)", "program": "dft", "known_error": "Its classing of a given order agreed with a second analysis for all 137 antiferromagnets in our tests, so it is as sure as the calculated order and structure."}, "notes": ["In the calculated order, spins are opposed in all of the Cr–Cr pairs at 4.20 Å and in all of the Ni–Ni pairs at 4.20 Å. The real crystal's pattern can be another.", "The remaining notes are on the crystal's structure and ground state.", "In our tests on oxides, the gap in r²SCAN with a U missed measured ones by 0.5 eV on average, and was about as often too wide as too narrow.", "r²SCAN+U can choose the wrong magnetic order, or give one to a crystal that really has none."], "caution": "The crystal's structure or ground state is in some doubt; see the notes after the results.", "values": {"is_altermagnet": false, "largest_spin_moment_within_a_sphere_μB": 3.09}, "structure": {"cell": {"a": 4.198, "b": 8.378, "c": 8.522}, "sites": [["Mg", "1a", 0, 0, 0], ["Mg", "1c", 0, 0, 0.5], ["Mg", "2o", 0.5, 0.2513, 0], ["Mg", "2p", 0.5, 0.2497, 0.5], ["Mg", "2s", 0.5, 0, 0.2494], ["Mg", "2t", 0.5, 0.5, 0.2446], ["Mg", "4u", 0, 0.2517, 0.2466], ["Ni", "1e", 0, 0.5, 0], ["Cr", "1g", 0, 0.5, 0.5], ["O", "1b", 0.5, 0, 0], ["O", "1d", 0.5, 0, 0.5], ["O", "1f", 0.5, 0.5, 0], ["O", "1h", 0.5, 0.5, 0.5], ["O", "2m", 0, 0.2454, 0], ["O", "2n", 0, 0.2519, 0.5], ["O", "2q", 0, 0, 0.2516], ["O", "2r", 0, 0.5, 0.2402], ["O", "4v", 0.5, 0.2505, 0.2505]], "relaxed_in": "r²SCAN+U (U = 2.4 eV on Ni and 1 eV on Cr)", "starting_structure": "a calculated one from the Materials Project"}, "ground_state": {"method": "r²SCAN+U", "program": "dft", "energy_above_hull_meV_per_atom": 56, "magnetic_order": "antiferromagnetic"}, "notes_on_the_results": {"notes": ["It isn't an altermagnet, since a translation takes one spin's atoms to the other's, which makes the two spins' bands the same at every k-point. None of the orders that were searched is one.", "The remaining notes are on the crystal's structure and ground state.", "The lowest calculated mixture of competing phases rests on the fitted energy of Ni, with which that metal's compounds are usually off by 0.1 eV for each of its atoms, and seldom by over 0.3. Alloys and other metal-rich compounds of Ni are left out in r²SCAN+U, and one of them might lower the mixture."]}}